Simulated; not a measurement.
{"formula": "CaHfRuO6", "space_group": "P-31c", "property": "relaxed structure and formation energy", "method": {"name": "r²SCAN", "program": "dft", "known_error": "On oxides and halides in our tests, it missed measured formation enthalpies by 0.07 eV per atom and volumes by 1% on average. Its competing phases and elements may have used any of our builds. Put on one zero, their energies agreed within 0.13 meV per atom in nine of ten, but about one magnetic run in fifty ended in another state."}, "notes": ["A learned potential took the relaxation's first steps, and DFT finished it. No distortion of lower symmetry was looked for, except any that an order of spins or orbitals brings, so the crystal may be unstable against one.", "The values with spin–orbit coupling rest on a further run, with no atom moved and the spins started along c. All the others leave it out.", "The hull is built from a list of measured and predicted phases of these elements, in the same method. Most of those were relaxed by a learned potential and then loosely by DFT, which in a few left the potential's cell as it was.", "In our tests the cohesive energies of 22 transition metals missed by 0.4 eV per atom on average, and a compound carries its elements' errors in proportion.", "The states at the Fermi level are averaged over about 0.1 eV.", "The formation energy is relative to fcc Ca, hcp Hf, hcp Ru and O₂ molecules.", "Our list of phases has no other structure of this formula, so none was compared.", "Without a U, r²SCAN can turn an insulating oxide or halide with moments into a metal.", "The magnetic orders were compared without spin–orbit coupling, which is strong on Ru, and can change which is lowest.", "r²SCAN can give a metal moments that are too large, or that the real one lacks, and can choose the wrong order."], "caution": "Some of these results are doubtful; see the notes after them.", "values": {"formation_energy_eV_per_atom": -2.365, "energy_above_hull_meV_per_atom": 115, "cohesive_energy_eV_per_atom": 5.9, "band_gap_eV": 0.0, "states_at_fermi_level_per_eV_per_atom": 0.47, "unenhanced_sommerfeld_coefficient_mJ_per_K2_per_mol_of_atoms": 1.11, "density_g_per_cm3": 5.84, "volume_Å3_per_atom": 13.14, "magnetic_order": "ferromagnetic", "kind_of_order_is_decided_in_this_method": true, "net_moment_μB_per_formula_unit": 2.0, "formation_energy_with_spin_orbit_eV_per_atom": -2.365, "band_gap_with_spin_orbit_eV": 0.0, "states_at_fermi_level_with_spin_orbit_per_eV_per_atom": 0.47, "dimensions_of_bonding": 3, "is_polar": false, "nearest_neighbours_Å": {"Ru–O": 1.92, "Hf–O": 2.07, "Ca–O": 2.37}, "neighbours": {"Ca": "6 O at 2.37 Å [CaO₆ octahedron]", "Hf": "6 O at 2.07 Å [HfO₆ octahedron, angles 77 to 96°]", "Ru": "6 O at 1.92 Å [RuO₆ octahedron, angles 84 to 92°]", "O": "1 Ru at 1.92 Å, 1 Hf at 2.07 Å (Ru–O–Hf 99°) and 1 Ca at 2.37 Å"}, "shortest_distances_of_other_pairs_Å": {"Hf–Ru": 3.05, "Ca–Hf": 3.91, "Ca–Ru": 3.91}, "lowest_mixture_of_other_formulas": [{"formula": "Ca2Ru2O7", "space_group": "Ima2", "share_of_atoms": 0.611, "formation_energy_eV_per_atom": -1.983, "structure_is_by_analogy": true}, {"formula": "HfO2", "space_group": "P2_1/c", "share_of_atoms": 0.333, "formation_energy_eV_per_atom": -3.802, "structure_is_from": "the Materials Project"}, {"formula": "O2", "space_group": "C2/m", "share_of_atoms": 0.056, "formation_energy_eV_per_atom": -0.028, "structure_is_from": "the Materials Project"}], "energy_above_that_mixture_meV_per_atom": 115}, "structure": {"cell": {"a": 5.278, "c": 9.804}, "sites": [["Ca", "2b", 0, 0, 0], ["Hf", "2c", "1/3", "2/3", 0.25], ["Ru", "2d", "2/3", "1/3", 0.25], ["O", "12i", 0.0222, 0.3759, 0.6407]], "relaxed_in": "r²SCAN", "before_relaxation": {"source": "a calculated one from the Alexandria database", "space_group": "P-31c", "cell": {"a": 5.315, "c": 10.012}, "sites": [["Ca", "2b", 0, 0, 0], ["Hf", "2c", "1/3", "2/3", 0.25], ["Ru", "2d", "2/3", "1/3", 0.25], ["O", "12i", 0.0191, 0.3734, 0.6416]]}}, "notes_on_the_results": {"notes": ["Through its 6 O, Ca shares corners with 6 Hf and 6 Ru. Through its 6 O, Hf shares edges with 3 Ru, and corners with 6 Ca. Through its 6 O, Ru shares edges with 3 Hf, and corners with 6 Ca.", "The Ru ions lie on a symmetry axis and, by a rough count from the net moment, may have their d level partly filled. Uniform strains that split it led to no clearly lower state, but no run started from a Jahn–Teller distortion that alternates from ion to ion. So r²SCAN could have missed a gap that needs such a distortion, or an order of the orbitals or charges."]}, "run_times": {"relaxation_and_ground_state": ["The learned potential PET-MAD, first guess at the structure, which DFT may not use (18 atoms): 10 s on 4 vCPUs (Intel Xeon).", "r²SCAN single point, 3 runs (18 atoms): from 12 s (48 k-points, spin-polarised) to 34 s (75 k-points, spin-polarised, light settings) on 4 vCPUs, summing to 75 s.", "r²SCAN single point, 12 runs (spin-polarised): from 7 s (18 atoms, 75 k-points, light settings) to 58 s (36 atoms, 300 k-points) on 16 vCPUs (AMD EPYC), summing to 4.7 min.", "r²SCAN relaxation, 5 runs (spin-polarised): from 17 s (18 atoms, 196 k-points, 6 steps) to 42 s (36 atoms, 90 k-points, 6 steps) on 16 vCPUs (AMD EPYC), summing to 2.6 min.", "r²SCAN single point with band energies, 2 runs (18 atoms, 600 k-points, spin-polarised): 23 s (bands at 21 k-points) and 40 s (bands at 144 k-points) on 16 vCPUs (AMD EPYC).", "r²SCAN single point with density of states (18 atoms, 75 k-points, 600-point k-mesh for the density of states, spin-polarised): 13 s on 16 vCPUs (AMD EPYC).", "r²SCAN+SOC single point with density of states (18 atoms, 75 k-points, 600-point k-mesh for the density of states): 37 s on 16 vCPUs (AMD EPYC).", "Together these used 2.6 vCPU-hours."]}}